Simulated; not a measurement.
{"material": "amorphous Al₀.₇Ga₀.₃O₁.₅ on 4H-SiC", "family": "amorphous insulators on GaN and silicon carbide", "design": {"channel": "4H-SiC", "host": "Al", "guest": "Ga", "share": 0.3, "nitrogen": 0}, "what": "one cell of amorphous Al₀.₇Ga₀.₃O₁.₅", "formula": "Al35Ga15O75", "method": "Quenched from the melt with the learned potential PET-MAD, which also gave the vibrations, and relaxed with its cell in r²SCAN (our DFT code). The gap with vibrations is from one snapshot, so its difference from the gap at rest is noisy. A gap is at Γ. It passes over one filled level for every 20 anions, and up to as many empty ones that are spread over fewer than ten atoms. Our DFT code is version 0.2.0, and VASP is version 6.6.1, in our patched build r10. PET-MAD gives forces in two ways, as the gradient of its energy and by a quicker direct prediction, which needn't agree with it. This cell was quenched with the gradient, and the glasses in the method's own check against measurements with the direct forces. The optical permittivity is from r²SCAN in VASP.", "check_against_measurements": {"summary": "Barriers for holes were compared with 18 photoemission values from three groups, mostly of simple oxides on GaN. A change of insulator within one group's values was 0.63 eV off, against 1.03 eV for predicting no change, but among the metal oxides alone it was hardly better than predicting no change. Barriers for electrons failed the same check (1.6 eV off, no better than no change), and oxynitrides, the interface's own dipole and the other properties are unchecked.", "properties": {"barrier for holes": {"bar": "missed, with an error in a change of 0.63 eV, where 0.5 was allowed and predicting no change gives 1.03", "least_change_taken_as_resolved": "0.65 eV"}}, "failed": {"barrier for electrons": "an error in a change of 1.63 eV, against a bar of 0.50 and 1.60 for predicting no change"}}, "known_limit": "Against 12 measured cases on GaN and SiC, ten of this method's conduction edges were within about 0.8 eV, as often high as low. MgO's was about 3 eV too low, and that of an oxide of Al and Ti 1.5 eV too high. So a change in the barrier for electrons between insulators was no better than predicting none.", "caveats": ["By our own rule, a cell is partly crystallised if its cations' strongest Bragg peak is over half a perfect crystal's. Glassy ones have 0.15 to 0.4 of it, and some lie between.", "The hybrid's gaps of these glasses can miss those of real films by about 2 eV either way. Silica's is 9.9 eV against a measured 8.9 (Afanas'ev and Stesmans, 2000), and MgO's barriers on GaN are 2.3 eV for holes and 0.1 for electrons, against a measured 1.2 and 2.8 (Supardan and colleagues, 2019)."], "quench_ps": 13.8, "partly_crystallised": false, "density_g_cm3": 3.647, "optical_permittivity_zz": 2.887, "gap_ev": {"r2scan": 3.65, "hse06": 4.79, "dielectric_dependent_pbe0": 6.514, "dielectric_dependent_pbe0_with_vibrations": 6.054}, "cations": {"Al": {"anions_around": 4.571, "median_bond_angstrom": 1.812}, "Ga": {"anions_around": 4.533, "median_bond_angstrom": 1.9}}, "largest_force_left_ev_angstrom": 0.016, "structure_from_learned_potential": {"lattice_angstrom": [[11.344, 0.0, 0.0], [0.0, 11.344, 0.0], [0.0, 0.0, 11.344]], "sites_fractional": [["Ga", 0.4477, 0.5714, 0.8001], ["O", 0.0765, 0.1531, 0.4693], ["O", 0.7004, 0.2648, 0.008], ["O", 0.2488, 0.9011, 0.6884], ["O", 0.5215, 0.7532, 0.2509], ["O", 0.1361, 0.9324, 0.1119], ["O", 0.2162, 0.2176, 0.258], ["Ga", 0.9071, 0.7239, 0.3211], ["O", 0.0621, 0.1796, 0.1061], ["O", 0.953, 0.0917, 0.6909], ["O", 0.4305, 0.5118, 0.6433], ["O", 0.679, 0.0283, 0.014], ["O", 0.6557, 0.878, 0.8233], ["O", 0.3523, 0.4587, 0.8881], ["Al", 0.0634, 0.5451, 0.18], ["O", 0.5946, 0.6456, 0.8012], ["Al", 0.8085, 0.1489, 0.7273], ["Al", 0.8261, 0.5079, 0.1737], ["Ga", 0.047, 0.4909, 0.637], ["Ga", 0.7422, 0.9238, 0.4327], ["O", 0.4767, 0.0746, 0.6364], ["Al", 0.9352, 0.524, 0.9233], ["Ga", 0.9552, 0.2633, 0.206], ["Al", 0.4049, 0.7639, 0.3557], ["Al", 0.4428, 0.3308, 0.8559], ["Ga", 0.6253, 0.8771, 0.9793], ["Al", 0.319, 0.4009, 0.6465], ["O", 0.1568, 0.0196, 0.3178], ["O", 0.5354, 0.4273, 0.444], ["Al", 0.5567, 0.9914, 0.7537], ["Al", 0.8217, 0.318, 0.9235], ["Al", 0.4225, 0.2088, 0.0965], ["O", 0.5608, 0.4214, 0.8345], ["O", 0.9152, 0.691, 0.9262], ["Ga", 0.2205, 0.673, 0.6671], ["Ga", 0.4059, 0.35, 0.4042], ["Al", 0.9758, 0.4384, 0.394], ["O", 0.7614, 0.8072, 0.3188], ["O", 0.2549, 0.8759, 0.9263], ["O", 0.97, 0.7474, 0.1675], ["Al", 0.3278, 0.4907, 0.0379], ["O", 0.9008, 0.7148, 0.4862], ["Al", 0.6461, 0.7693, 0.6986], ["O", 0.0585, 0.7027, 0.6563], ["Ga", 0.7909, 0.6137, 0.5733], ["O", 0.4363, 0.9869, 0.8576], ["Al", 0.3548, 0.8558, 0.79], ["O", 0.8183, 0.3561, 0.1705], ["O", 0.3921, 0.628, 0.4288], ["O", 0.6979, 0.2161, 0.3331], ["Al", 0.2524, 0.9081, 0.533], ["Al", 0.2197, 0.3655, 0.2076], ["O", 0.491, 0.8505, 0.6872], ["Al", 0.0523, 0.1925, 0.6175], ["Al", 0.3323, 0.1554, 0.6305], ["O", 0.873, 0.1473, 0.9186], ["O", 0.8018, 0.2967, 0.7729], ["O", 0.2899, 0.0597, 0.5084], ["O", 0.0642, 0.3973, 0.2513], ["Al", 0.7133, 0.2359, 0.1687], ["O", 0.3235, 0.0841, 0.0915], ["O", 0.4728, 0.8676, 0.0464], ["Al", 0.6259, 0.1538, 0.9335], ["Al", 0.36, 0.968, 0.992], ["O", 0.1135, 0.066, 0.8962], ["O", 0.7854, 0.4767, 0.9217], ["O", 0.7912, 0.219, 0.5743], ["O", 0.978, 0.5491, 0.7755], ["Al", 0.6813, 0.5109, 0.8114], ["Al", 0.5121, 0.5597, 0.5159], ["O", 0.9212, 0.2875, 0.3693], ["O", 0.5946, 0.9953, 0.3927], ["O", 0.4032, 0.6192, 0.0597], ["O", 0.2072, 0.5057, 0.6742], ["O", 0.2942, 0.4402, 0.3247], ["Ga", 0.5142, 0.9477, 0.5356], ["O", 0.0825, 0.9287, 0.5506], ["O", 0.8686, 0.0322, 0.4191], ["Al", 0.9501, 0.7219, 0.7754], ["O", 0.2992, 0.2961, 0.529], ["Al", 0.0923, 0.9211, 0.9567], ["O", 0.5577, 0.1808, 0.1681], ["O", 0.3687, 0.2791, 0.7327], ["Ga", 0.1329, 0.8127, 0.2279], ["O", 0.7374, 0.4868, 0.6709], ["O", 0.0344, 0.8617, 0.8165], ["O", 0.9779, 0.3508, 0.938], ["Ga", 0.0972, 0.993, 0.7311], ["O", 0.6624, 0.1087, 0.7867], ["Al", 0.8315, 0.3651, 0.6337], ["O", 0.7048, 0.589, 0.1978], ["O", 0.1808, 0.1401, 0.6884], ["Al", 0.0305, 0.0049, 0.4185], ["O", 0.9482, 0.533, 0.0785], ["O", 0.335, 0.6962, 0.7788], ["Al", 0.8807, 0.7818, 0.0447], ["O", 0.3064, 0.7975, 0.2352], ["O", 0.1869, 0.4867, 0.0984], ["O", 0.1433, 0.6454, 0.2727], ["O", 0.2065, 0.7386, 0.5049], ["O", 0.8385, 0.1336, 0.1661], ["O", 0.3531, 0.346, 0.1081], ["O", 0.6277, 0.6612, 0.5517], ["O", 0.9992, 0.334, 0.6435], ["Al", 0.1761, 0.0817, 0.1707], ["Al", 0.0453, 0.7747, 0.5163], ["O", 0.8066, 0.7221, 0.7026], ["Al", 0.2253, 0.1487, 0.3991], ["Al", 0.8183, 0.1869, 0.4263], ["O", 0.4133, 0.1953, 0.3595], ["Al", 0.8362, 0.0501, 0.0351], ["O", 0.031, 0.8409, 0.3618], ["O", 0.9252, 0.9265, 0.0132], ["O", 0.8821, 0.4745, 0.5212], ["Ga", 0.23, 0.5774, 0.3969], ["O", 0.3926, 0.8703, 0.4625], ["O", 0.6744, 0.9005, 0.5804], ["Ga", 0.0312, 0.196, 0.9426], ["Ga", 0.5568, 0.1379, 0.3294], ["Al", 0.6699, 0.7323, 0.2157], ["O", 0.0986, 0.5062, 0.4725], ["O", 0.92, 0.5548, 0.2964], ["Al", 0.4153, 0.7492, 0.1302], ["O", 0.4782, 0.2095, 0.9473], ["O", 0.7237, 0.793, 0.0776]]}, "structure_after_r2scan": {"lattice_angstrom": [[11.112, 0.126, 0.209], [0.126, 11.192, -0.052], [0.209, -0.052, 11.685]], "sites_fractional": [["Ga", 0.4449, 0.5705, 0.7997], ["O", 0.0816, 0.1554, 0.4673], ["O", 0.7017, 0.2655, 0.0081], ["O", 0.245, 0.8975, 0.6867], ["O", 0.5227, 0.7613, 0.2522], ["O", 0.1422, 0.9329, 0.1114], ["O", 0.2146, 0.2182, 0.2566], ["Ga", 0.9121, 0.7238, 0.3235], ["O", 0.0664, 0.1827, 0.1052], ["O", 0.9491, 0.0897, 0.6855], ["O", 0.4394, 0.5107, 0.6466], ["O", 0.683, 0.0273, 0.0075], ["O", 0.6528, 0.877, 0.824], ["O", 0.3484, 0.4618, 0.8933], ["Al", 0.0569, 0.5563, 0.1815], ["O", 0.5915, 0.6463, 0.8068], ["Al", 0.7987, 0.1476, 0.7102], ["Al", 0.8214, 0.5068, 0.1734], ["Ga", 0.05, 0.491, 0.6378], ["Ga", 0.7451, 0.9226, 0.4328], ["O", 0.4751, 0.0739, 0.6395], ["Al", 0.9394, 0.5214, 0.924], ["Ga", 0.9553, 0.2636, 0.2071], ["Al", 0.4054, 0.7611, 0.3594], ["Al", 0.4397, 0.3292, 0.8564], ["Ga", 0.6298, 0.8742, 0.9773], ["Al", 0.327, 0.4023, 0.6493], ["O", 0.1635, 0.017, 0.3148], ["O", 0.5399, 0.4225, 0.4467], ["Al", 0.5524, 0.9914, 0.7554], ["Al", 0.8264, 0.3131, 0.9167], ["Al", 0.4232, 0.2082, 0.0931], ["O", 0.5616, 0.4162, 0.8321], ["O", 0.9183, 0.69, 0.9265], ["Ga", 0.2189, 0.6795, 0.6631], ["Ga", 0.4071, 0.3511, 0.4068], ["Al", 0.969, 0.439, 0.3917], ["O", 0.7641, 0.8077, 0.316], ["O", 0.2537, 0.8673, 0.9253], ["O", 0.981, 0.7387, 0.1654], ["Al", 0.3309, 0.4951, 0.0412], ["O", 0.8988, 0.7172, 0.4852], ["Al", 0.6446, 0.7667, 0.7033], ["O", 0.0536, 0.7075, 0.653], ["Ga", 0.7918, 0.6139, 0.5741], ["O", 0.4278, 0.986, 0.856], ["Al", 0.3509, 0.8548, 0.7884], ["O", 0.8153, 0.354, 0.1725], ["O", 0.3964, 0.623, 0.429], ["O", 0.6904, 0.2158, 0.3299], ["Al", 0.251, 0.9106, 0.5353], ["Al", 0.22, 0.3704, 0.2114], ["O", 0.4922, 0.8493, 0.6892], ["Al", 0.0512, 0.1912, 0.612], ["Al", 0.3312, 0.1583, 0.6289], ["O", 0.8829, 0.1495, 0.9275], ["O", 0.8029, 0.2909, 0.7698], ["O", 0.293, 0.0611, 0.5079], ["O", 0.0607, 0.4022, 0.2512], ["Al", 0.7112, 0.2345, 0.1663], ["O", 0.3241, 0.0841, 0.0877], ["O", 0.4726, 0.8681, 0.0463], ["Al", 0.6314, 0.1548, 0.9312], ["Al", 0.3556, 0.9635, 0.99], ["O", 0.1208, 0.0636, 0.8954], ["O", 0.7869, 0.4743, 0.9201], ["O", 0.7822, 0.221, 0.5699], ["O", 0.9842, 0.5503, 0.7772], ["Al", 0.6816, 0.5101, 0.8171], ["Al", 0.5155, 0.5584, 0.5174], ["O", 0.9188, 0.2848, 0.3654], ["O", 0.5936, 0.9926, 0.395], ["O", 0.41, 0.6212, 0.0645], ["O", 0.2108, 0.5099, 0.6657], ["O", 0.2924, 0.438, 0.3293], ["Ga", 0.5155, 0.9457, 0.5392], ["O", 0.0828, 0.9305, 0.5437], ["O", 0.8676, 0.0362, 0.4182], ["Al", 0.9491, 0.722, 0.7771], ["O", 0.3078, 0.2997, 0.5365], ["Al", 0.0945, 0.9185, 0.9577], ["O", 0.5554, 0.1767, 0.1675], ["O", 0.3647, 0.2797, 0.7375], ["Ga", 0.136, 0.817, 0.2306], ["O", 0.7437, 0.4918, 0.6805], ["O", 0.0324, 0.8632, 0.8189], ["O", 0.9853, 0.3528, 0.9287], ["Ga", 0.0931, 0.9961, 0.7375], ["O", 0.6605, 0.1073, 0.7856], ["Al", 0.8275, 0.3659, 0.631], ["O", 0.6949, 0.5889, 0.192], ["O", 0.1768, 0.1412, 0.6871], ["Al", 0.0326, 0.0083, 0.417], ["O", 0.9454, 0.5313, 0.0779], ["O", 0.3299, 0.6952, 0.7739], ["Al", 0.8884, 0.7761, 0.0483], ["O", 0.3066, 0.7961, 0.2429], ["O", 0.1886, 0.4972, 0.1063], ["O", 0.1365, 0.646, 0.2842], ["O", 0.2054, 0.7351, 0.5021], ["O", 0.8371, 0.1285, 0.1655], ["O", 0.3548, 0.3491, 0.1094], ["O", 0.6276, 0.6618, 0.5571], ["O", 0.9944, 0.3363, 0.6354], ["Al", 0.1783, 0.0829, 0.1714], ["Al", 0.0423, 0.7768, 0.5155], ["O", 0.8069, 0.7232, 0.7034], ["Al", 0.2355, 0.1453, 0.3925], ["Al", 0.809, 0.1911, 0.4227], ["O", 0.4058, 0.1931, 0.3594], ["Al", 0.84, 0.0495, 0.0357], ["O", 0.027, 0.8458, 0.3601], ["O", 0.933, 0.9225, 0.0185], ["O", 0.8618, 0.4682, 0.5091], ["Ga", 0.225, 0.5777, 0.4011], ["O", 0.3956, 0.864, 0.4699], ["O", 0.6784, 0.9039, 0.5794], ["Ga", 0.0406, 0.1981, 0.947], ["Ga", 0.5528, 0.1305, 0.3236], ["Al", 0.6731, 0.7364, 0.2149], ["O", 0.088, 0.5059, 0.4747], ["O", 0.9103, 0.5566, 0.2944], ["Al", 0.42, 0.7516, 0.1361], ["O", 0.479, 0.2091, 0.9469], ["O", 0.7281, 0.7952, 0.0795]]}, "run_times": ["r²SCAN and HSE06 on the channel's crystal in our DFT code (8 atoms): 8 s on 16 vCPUs (Intel Xeon).", "melt and quench of the insulator on the channel with PET-MAD, 10 runs (295 atoms): 1,167 to 4,394 s each on 16 vCPUs (AMD EPYC).", "r²SCAN relaxation of the stack in our DFT code, 10 runs (391 atoms): 156 to 462 s each on 16 vCPUs (AMD EPYC, Intel Xeon).", "melt, quench and vibrations of the glass with PET-MAD, on its energy's gradient, 6 runs (125 atoms): 5,572 to 5,765 s each on 4 vCPUs (AMD EPYC).", "r²SCAN relaxation of the glass in our DFT code, 6 runs (125 atoms): 160 to 303 s each on 16 vCPUs (AMD EPYC, Intel Xeon).", "levels of the glass in our DFT code, once with HSE06 and twice with dielectric-dependent PBE0, 6 runs (125 atoms): 225 to 389 s each on 16 vCPUs (AMD EPYC, Intel Xeon)."]}